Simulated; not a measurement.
{"formula": "NbPtB", "space_group": "Cmcm", "property": "optical response and colour of a metal", "method": {"name": "r²SCAN", "program": "dft", "known_error": "In our tests on 21 metals, its reflectance near 633 nm missed the measured one by 4 percentage points in the median, but by 19 to 28 in copper, TiN and AuAl₂, and in an earlier test by 38 in VN."}, "notes": ["The spectrum is that of independent particles, without local fields or spin–orbit coupling. The free electrons' damping isn't calculated, but taken as 0.1 eV. The transitions between bands are smeared by 0.1 eV, and their lifetimes, which would smooth peaks and dips, are left out.", "A reflectance is a flat surface's at normal incidence, and the colour is that of its mirror reflection in daylight. They and ε are means over polarisations. The film is free-standing and has that mean ε, and the sunlight is AM1.5G. The sphere is far smaller than the wavelength, and a value for a range is a mean over photon energy.", "The lowest plasmon is taken as the first energy at which ε₁ rises through zero with an ε₂ under 2, or under 5 if that zero is sharp. The strongest peak of energy loss can lie far higher. Over 8 eV ε₁ often grazes zero, so the plasmon can be many eV wide, and another zero could have counted. Its energy hasn't been tested against measurement."], "structure": {"cell": {"a": 3.45, "b": 14.003, "c": 3.147}, "sites": [["Nb", "4c", 0, 0.091, 0.25], ["Pt", "4c", 0, 0.3044, 0.25], ["B", "4c", 0, 0.4688, 0.25]], "relaxed_in": "r²SCAN", "starting_structure": "a calculated one from the Alexandria database"}, "values": {"unscreened_plasma_energy_of_free_electrons_eV": 4.71, "least_unscreened_plasma_energy_over_polarisations_eV": 3.08, "polarisation_of_plasmon_and_onset": "along c", "lowest_plasmon_eV": 18.54, "interband_onset_eV": null, "reflectance_percent": {"450 nm": 54, "550 nm": 57, "633 nm": 55, "650 nm": 56}, "permittivity_at_633_nm": {"ε1": 7.4, "ε2": 23}, "interband_ε2": {"0.5 eV": 43, "0.75 eV": 38, "1 eV": 35, "1.25 eV": 32, "1.5 eV": 26, "2 eV": 23, "3 eV": 20, "5 eV": 10}, "colour_CIELAB": {"L*": 80, "a*": -3, "b*": 2, "C*": 4}, "sunlight_absorbed_by_an_opaque_piece_percent": 41, "daylight_through_a_10_nm_film_percent": 17, "width_of_hyperbolic_range_eV": 0.0, "absorption_of_a_small_sphere_in_water_um2_per_um3": {"400 to 700 nm": 11, "700 to 1350 nm": 3.8}, "mean_interband_ε2_from_800_to_2500_nm": 35}, "ground_state": {"method": "r²SCAN", "program": "dft", "energy_above_hull_meV_per_atom": 8, "magnetic_order": "none"}, "notes_on_the_results": {"notes": ["The free electrons' plasma energy is 4.71 eV (5.3 along a, 3.1 along b and 5.4 along c). The plasmon is given for light polarised along c, where the crystal conducts best. That polarisation's ε₁ first rises through zero at 2.01 eV, but with an ε₂ of 24 that is too damped to count as a plasmon. The lowest zero that is sharp, or has little loss, is the plasmon at 18.54 eV.", "For light polarised along c, the ε₂ of the transitions between bands is already over 1 at 0.3 eV, the lowest energy that is looked at, so no onset is given. A clear window, in which it stays under 1 just above the plasmon, is looked for only where the plasmon lies under 5 eV.", "At 633 nm, by axis, ε is −0.23 + 19i along a, 24 + 25i along b and −1.3 + 24i along c. Depending on the polarisation, it reflects 53% along a, 53% along b and 57% along c, a contrast of 4 points.", "The absorption of a small sphere of it in water has no strong, clear peak between 0.5 and 5 eV, but rises to 51 μm² per μm³ by 5 eV. The sphere's plasmon needs ε₁ near −3.5 and a small ε₂.", "From 0.42 eV to 2.01 eV, ε₁ is negative for one polarisation and positive for another, and that is the widest of several such stretches. But to count as hyperbolic it has to be larger in size than ε₂ in both, and no such range is 0.05 eV wide. Within that stretch it comes nearest at 0.72 eV, where ε is −30 + 60i along a, 14 + 26i along b and −25 + 52i along c."]}, "run_times": {"this_property": ["r²SCAN single point with independent-particle optics (6 atoms, 800 k-points, 45 empty bands, k·p interpolation between the k-points): 6.6 min on 4 vCPUs (AMD EPYC)."]}}